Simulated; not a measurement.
{"formula": "CaO2", "space_group": "Immm", "property": "Seebeck coefficient against doping and temperature", "of": {"carriers": "holes"}, "method": {"name": "Boltzmann equation at a constant relaxation time, on r²SCAN's bands with spin–orbit coupling", "program": "The DFT code and BoltzTraP2 26.3.1", "known_error": "In our only tests with gaps over 1 eV in r²SCAN, on three oxides and TiCoSb, whose gaps reach 2.2 eV, it fell short of all 14 measured coefficients, typically by a third."}, "notes": ["BoltzTraP2 interpolated the bands from 525 k-points that symmetry leaves distinct, and misses further points near the edges by about 1 meV.", "Each mass is that of one parabolic band with as many holes and the same conductivity or Seebeck coefficient.", "The values without an axis are for grains of all orientations side by side.", "While one sign of carrier conducts, the coefficient depends on how the relaxation time changes with energy, and not on its length. The second set of values has scattering in proportion to the density of states, which in doped crystals missed measurements by more, nearly always falling short, and sometimes had the wrong sign.", "Doping only moves the Fermi level in the static crystal's bands, which is crude at 10²¹ per cm³. Phonon drag and polarons are left out, and whether the crystal can be so doped or so heated isn't calculated.", "The remaining notes are on the crystal's structure and ground state.", "The gap in r²SCAN is typically 20 to 30% too narrow, by our tests."], "caution": "Some of these results are doubtful; see the notes after them.", "structure": {"cell": {"a": 3.995, "b": 4.177, "c": 4.564}, "sites": [["Ca", "2a", 0, 0, 0], ["O", "4h", 0, 0.1785, 0.5]], "relaxed_in": "r²SCAN", "starting_structure": "a calculated one from the Alexandria database"}, "values": {"net_doping_per_cm3": [1e+18, 1e+19, 1e+20, 1e+21], "seebeck_coefficient_microvolt_per_K": {"300 K": [605, 407, 217, 76], "600 K": [707, 509, 314, 145], "900 K": [774, 576, 380, 199]}, "seebeck_coefficient_with_scattering_by_density_of_states_microvolt_per_K": {"300 K": [549, 352, 166, 33], "600 K": [638, 440, 245, 74], "900 K": [694, 496, 299, 117]}, "seebeck_coefficient_by_axis_microvolt_per_K": {"a": {"300 K": [602, 405, 214, 70], "600 K": [698, 500, 305, 133], "900 K": [763, 565, 368, 188]}, "b": {"300 K": [608, 410, 220, 82], "600 K": [716, 519, 324, 158], "900 K": [787, 589, 393, 212]}, "c": {"300 K": [604, 406, 216, 75], "600 K": [704, 506, 310, 141], "900 K": [768, 570, 373, 191]}}, "conductivity_over_relaxation_time_1e18_per_ohm_m_s": {"300 K": [0.022, 0.22, 2.2, 19], "600 K": [0.02, 0.2, 2.0, 18], "900 K": [0.017, 0.17, 1.7, 16]}, "conductivity_over_relaxation_time_by_axis_1e18_per_ohm_m_s": {"a": {"300 K": [0.022, 0.22, 2.1, 18], "600 K": [0.019, 0.19, 1.8, 16], "900 K": [0.015, 0.15, 1.5, 14]}, "b": {"300 K": [0.024, 0.24, 2.4, 22], "600 K": [0.023, 0.23, 2.2, 21], "900 K": [0.021, 0.21, 2.1, 20]}, "c": {"300 K": [0.021, 0.21, 2.0, 18], "600 K": [0.018, 0.18, 1.8, 16], "900 K": [0.016, 0.16, 1.5, 14]}}, "fermi_level_below_the_valence_band_top_eV": {"300 K": [-0.12, -0.06, 0.01, 0.14], "600 K": [-0.29, -0.17, -0.05, 0.11], "900 K": [-0.5, -0.32, -0.14, 0.07]}, "conductivity_mass_in_electron_masses": {"300 K": [1.3, 1.3, 1.3, 1.5], "600 K": [1.4, 1.4, 1.4, 1.6], "900 K": [1.6, 1.6, 1.6, 1.8]}, "seebeck_mass_in_electron_masses": {"300 K": [2.4, 2.4, 2.4, 2.6], "600 K": [2.6, 2.6, 2.6, 2.9], "900 K": [2.9, 2.9, 3.0, 3.2]}, "highest_power_factor_over_relaxation_time_1e10_W_per_m_K2_s": {"300 K": 12, "600 K": 38, "900 K": 63}, "doping_at_that_power_factor_per_cm3": {"300 K": 4e+20, "600 K": 1e+21, "900 K": 1e+21}, "seebeck_coefficient_at_that_power_factor_microvolt_per_K": {"300 K": 128, "600 K": 145, "900 K": 199}, "gap_of_these_bands_eV": 2.57}, "ground_state": {"method": "r²SCAN", "program": "dft", "energy_above_hull_meV_per_atom": 21, "magnetic_order": "none"}, "notes_on_the_results": {"notes": ["The bands have a gap of 2.57 eV, against a gap of 2.57 eV without spin–orbit coupling.", "Within 0.3 eV of their top, the valence bands have maxima at the zone-boundary point k = (0.5, 0, 0.5) (2 valleys) and at a point near k = (0, 0, 0.88) (2 valleys, 0.23 eV lower). Here k is in the reciprocal axes of the conventional cell. Valleys with a barrier of under 15 meV between them count as one.", "The highest power factor is sought among the dopings of 10¹⁷ to 10²¹ per cm³ that give the coefficient the carriers' own sign, and leave the Fermi level within 0.5 eV of the gap. At 600 and 900 K it is still rising at one of those limits.", "The remaining notes are on the crystal's structure and ground state.", "The crystal lies 21 meV per atom above another structure of this formula, one from OQMD in space group C2/c."]}, "run_times": {"this_property": ["r²SCAN+SOC single point with band energies, 3 runs (3 atoms, 6×6×6 k-mesh): from 11 s (bands at 143 k-points) to 15 s (bands at 251 k-points) on 4 vCPUs (Intel Xeon), summing to 39 s.", "BoltzTraP2, band interpolation and Boltzmann transport (3 atoms, 3 bands, 525 irreducible k-points): 13 s on 4 vCPUs (AMD EPYC).", "BoltzTraP2, band interpolation and search for valleys (3 atoms, 3 bands, 525 irreducible k-points): 9 s on 4 vCPUs (AMD EPYC).", "Together these used 4.1 vCPU-minutes."]}}